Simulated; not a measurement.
{"formula": "C10H8CdN6S2", "space_group": "Cmce", "property": "point defect", "of": {"defect": "Si on N's site", "site": ["N", "16g", 0.1687, 0.0772, 0.1501]}, "method": {"name": "r²SCAN+rVV10 supercell at one k-point, searched from several starting structures in PBEsol, corrected for its size, and set against HSE06's band edges", "program": "VASP 6.6.1, with our DFT code for the band edges and the permittivity, and pydefect 0.10.1 for the correction", "known_error": "Twenty-four acceptors' levels were 0.26 eV from measured ones on average, and mostly too deep; formation energies were 0.5 eV off for Schottky and Frenkel pairs, nearly all in halides, and a like calculation of neutral oxygen vacancies was 0.8 eV off."}, "notes": ["Charges from +3 to −1 were calculated, in a supercell of 108 atoms whose images lie 10.0 Å apart. There, at one mean-value k-point, away from Γ, VASP relaxed 20 defect structures with PBEsol, and then, with r²SCAN+rVV10, the best at each charge that the defect held. A relaxation stops, often at its first step in the second functional, once it is predicted to gain under 4 meV more in the first or 8 meV in the second, and that gain is counted. One that runs out of steps may have up to 50 meV left. The size correction (after Kumagai and Oba) uses a static permittivity of 3.8 to 5.2 by axis. Of two sites it is on the one that is lowest at a charge of −1, by 1.36 eV in PBEsol. Its other charges were started only there, and on another site its levels may differ.", "Only the nearest neighbours are listed, so longer bonds may be left out.", "The remaining notes are on the crystal's structure and ground state.", "The gap in r²SCAN+rVV10 is typically 20 to 30% too narrow, by our tests."], "caution": "Some of these results are doubtful; see the notes after them.", "values": {"stable_charges": null, "transition_levels": null, "formation_energy_with_fermi_level_at_valence_band_top_eV": null, "formation_energy_with_fermi_level_in_mid_gap_eV": null}, "structure": {"cell": {"a": 9.979, "b": 14.988, "c": 8.576}, "sites": [["Cd", "4a", 0, 0, 0], ["C", "8e", 0.25, 0.0363, 0.25], ["C", "8e", 0.25, 0.2147, 0.25], ["C", "8f", 0, 0.1217, 0.6983], ["C", "16g", 0.1719, 0.1665, 0.1468], ["N", "8f", 0, 0.1167, 0.8363], ["N", "16g", 0.1687, 0.0772, 0.1501], ["H", "8e", 0.25, 0.2868, 0.25], ["H", "8e", 0.25, 0.4639, 0.25], ["H", "16g", 0.1102, 0.1991, 0.0596], ["S", "8f", 0, 0.1307, 0.5114]], "relaxed_in": "r²SCAN+rVV10", "starting_structure": "a measured one from the Crystallography Open Database"}, "ground_state": {"method": "r²SCAN+rVV10", "program": "our DFT code", "energy_above_hull_meV_per_atom": 245, "magnetic_order": "none"}, "notes_on_the_results": {"notes": ["The band edges are HSE06's, by our DFT code, 3.2 eV apart. Aligned by the mean electrostatic potential, HSE06's valence-band top lies 0.41 eV below r²SCAN+rVV10's, and its conduction-band bottom 0.47 eV above r²SCAN+rVV10's, whose gap is 2.28 eV with the supercell's settings. Unless it is said below, a deep level stays put while those edges move, so its depth changes by that edge's shift.", "The defect's levels aren't settled, since the perfect crystal itself may gain by the distortion that the defect sets off.", "What follows is what came out all the same, and none of it is settled. As the Fermi level rises through the gap, the defect's charge goes from +2 to +1, then −1. (+2/+1) lies 0.10 eV above the valence-band top and 3.05 eV below the conduction-band bottom. (+1/−1) lies 1.79 eV above the valence-band top and 1.37 eV below the conduction-band bottom. It takes more than one electron at once (negative U), and there the charge 0 lies 0.57 eV higher.", "At a charge of −1, it has 2 C at 1.79 Å, where N had 2 C at 1.33 Å, and 2 H atoms have moved 0.7 to 1.0 Å away from the defect's site. At a charge of +1, it has 1 N at 1.73 Å and 2 C at 1.77 Å, where N had 2 C at 1.33 Å, and lies 1.3 Å off the site, and one H atom has moved 1.9 Å away from the defect's site. At a charge of +2, with one unpaired electron and 74% of the atoms' spin on three C and one N, it has 1 N at 1.70 Å and 2 C at 1.79 to 1.84 Å, where N had 2 C at 1.33 Å, and lies 1.6 Å off the site, and one H atom has moved 2.1 Å away from the defect's site.", "At a charge of +3 it can rearrange, but the best such structure that was found misses being stable by 0.48 eV where it comes nearest: it has 1 N at 1.71 Å and 2 C at 1.81 to 1.87 Å, where N had 2 C at 1.33 Å, and lies 1.5 Å off the site, and one H atom has moved 2.3 Å away from the defect's site.", "Formation energy, not settled: 5.83 eV with the Fermi level in mid-gap (4.16 eV at the valence-band top and 4.68 eV at the conduction-band bottom), with chemical potentials, counted from the elements at 0 K, of −3.20 eV for Si and −0.09 eV for N, in equilibrium with elemental C, solid C₃H₆N₆, solid (NH₄)₂S₅ from the Materials Project, solid (NH₄)₂S from OQMD and solid (NH₄)₂Si(NH₃)S₃·2NH₃ from the Materials Project. By these energies the crystal can't form from H₂ and N₂ at 1000 K and 1 bar (−0.71 eV for H and −1.03 eV for N), so, of the growths that its competing phases allow, the one that needs the least of those gases is taken, whether or not it is the best. These energies put the crystal 245 meV per atom above its competing phases of other formulas, so it is taken as level with them, which narrows the chemical potentials' range or fixes them.", "That near the valence-band top, and at so high a charge, (+2/+1) may not lie in the gap at all, given the error of the correction for the cell's size.", "The remaining notes are on the crystal's structure and ground state.", "Its volume ends 6% smaller than in the measured structure from which it began. The calculation leaves out thermal and zero-point expansion."]}, "run_times": {"this_property": ["Our DFT code, r²SCAN single point (54 atoms, 16 k-points): 23 s on 4 vCPUs (AMD EPYC).", "Our DFT code, r²SCAN single point (54 atoms, 72 k-points): 13 s on 16 vCPUs (AMD EPYC).", "Our DFT code, r²SCAN single point with band energies, 3 runs (54 atoms, 16 k-points): from 12 s (bands at 14 k-points) to 21 s (bands at 59 k-points) on 16 vCPUs (AMD EPYC), summing to 50 s.", "Our DFT code, HSE06 single point with band energies (54 atoms, 3×3×3 k-mesh, bands at 4 k-points): 5.0 min on 32 vCPUs (Intel Xeon).", "Our DFT code, r²SCAN single point with band energies (54 atoms, 36 k-points, bands at 4 k-points): 11 s on 16 vCPUs (AMD EPYC).", "Our DFT code, r²SCAN DFPT Γ-point phonons, permittivity and Born charges with their ground state (54 atoms, 36 k-points, further k-points of its own for the field's response): 1.7 min on 16 vCPUs (AMD EPYC).", "pydefect, finite-size charge corrections, 24 runs: 2 to 4 s each on 4 vCPUs, summing to 70 s.", "Its runs, timed or not, include those on the perfect crystal, and any on an element, but not those behind its hull of competing phases."]}}